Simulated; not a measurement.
{"formula": "CoPd5As", "space_group": "P4/mmm", "property": "band gap", "method": {"name": "HSE06, without phonons or spin–orbit coupling", "program": "dft", "known_error": "In our tests HSE06 closed several narrow gaps, of up to 0.3 eV, and an optical one of 0.75 eV. A zero can also be false where the real crystal has a lower symmetry."}, "notes": ["The run keeps the crystal's symmetry, so it could miss a gap that needs orbitals or charges to order.", "The remaining notes are on the crystal's structure and ground state.", "r²SCAN puts the magnetic metals Cr, Fe and Co too low in energy beside many of their compounds, so one that has been made can seem unstable, most of all where that element is among its competing phases.", "r²SCAN can give a metal moments that are too large, or that the real one lacks, and can choose the wrong order."], "values": {"band_gap_eV": 0.0}, "structure": {"cell": {"a": 3.939, "c": 6.891}, "sites": [["Co", "1a", 0, 0, 0], ["Pd", "1c", 0.5, 0.5, 0], ["Pd", "4i", 0, 0.5, 0.2782], ["As", "1d", 0.5, 0.5, 0.5]], "relaxed_in": "r²SCAN", "starting_structure": "a calculated one from the Alexandria database"}, "ground_state": {"method": "r²SCAN", "program": "dft", "energy_above_hull_meV_per_atom": 16, "band_gap_eV": 0.0, "magnetic_order": "ferromagnetic"}, "notes_on_the_results": {"notes": ["Neither spin has a gap at the Fermi level in HSE06."]}, "run_times": {"this_property": ["HSE06 single point with band energies (7 atoms, 128 k-points, bands at 4 k-points, spin-polarised): 26 s on 16 vCPUs (AMD EPYC).", "HSE06 single point (7 atoms, 128 k-points, spin-polarised): 22 s on 16 vCPUs (AMD EPYC).", "Together these used 13 vCPU-minutes."]}}